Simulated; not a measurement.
{"formula": "AlPS4", "space_group": "P222", "property": "spin–orbit splittings at the band edges", "method": {"name": "r²SCAN with spin–orbit coupling", "program": "our DFT code", "known_error": "In our tests on 11 semiconductors with no atom heavier than tellurium, r²SCAN's split-off energies were typically 5% under the measured ones (in Carrier and Wei, arXiv:cond-mat/0403409), while its gaps are usually too narrow, and its spin splittings have had only one test against measurement (Sakano et al., arXiv:1205.3005)."}, "notes": ["The bands, and so the gap, were made self-consistent with spin–orbit coupling, with no atom moved.", "Coordinates of k are in the reciprocal axes of the conventional cell.", "The remaining notes are on the crystal's structure and ground state.", "A real form can lie above another if it is made at high pressure or temperature. DFT can also misrank two forms, as r²SCAN puts rutile above anatase, and hcp Co above bcc.", "The gap in r²SCAN+rVV10 is typically 20 to 30% too narrow, by our tests."], "caution": "The crystal's structure or ground state is in some doubt; see the notes after the results.", "structure": {"cell": {"a": 5.639, "b": 5.643, "c": 9.51}, "sites": [["Al", "1a", 0, 0, 0], ["Al", "1f", 0.5, 0, 0.5], ["P", "1b", 0.5, 0, 0], ["P", "1h", 0.5, 0.5, 0.5], ["S", "4u", 0.275, 0.2076, 0.8816], ["S", "4u", 0.2889, 0.2761, 0.3838]], "relaxed_in": "r²SCAN+rVV10", "starting_structure": "a measured one from the Crystallography Open Database"}, "values": {"r²SCAN_gap_without_the_coupling_eV": 2.89, "r²SCAN_gap_with_the_coupling_eV": 2.89, "valence_top_at": "zone-boundary point k = (0.5, 0, 0)", "conduction_bottom_at": "near k = (0.5, 0.42, 0)", "valence_spin_splitting_meV": 0, "valence_spin_splitting_coefficient_α_eV_Å": "under 0.05", "conduction_spin_splitting_meV": 1}, "ground_state": {"method": "r²SCAN+rVV10", "program": "our DFT code", "energy_above_hull_meV_per_atom": 23, "magnetic_order": "none"}, "repeats": [{"of": "a study of the band edges with spin–orbit coupling", "report": ["VASP calculated the crystal again in r²SCAN with spin–orbit coupling, self-consistently and with no atom moved. VASP's levels were taken at the k-points of our DFT code's edges. The bands without the coupling are our DFT code's, and so is the finding of which levels have opposed spins.", "Band gap with the coupling: 2.88 eV, indirect, from the zone-boundary point k = (0.5, 0, 0) to a point near k = (0.5, 0.42, 0). Here k is in the reciprocal axes of the conventional cell.", "Without the coupling, neither edge is a threefold level that lies clear of the other bands, so no split-off energy is given.", "Spins at the valence edge: the band's two branches lie within 1 meV of each other. Near the zone-boundary point k = (0.5, 0, 0) they have no splitting that is linear in k, or one with a coefficient under 0.05 eV Å.", "Spins at the conduction edge: the band's two branches lie 1.0 meV apart. The edge lies 0.093 Å⁻¹ from the zone-boundary point k = (0.5, 0.5, 0), where time reversal makes them meet, and 17 meV lower than the band there. That is more than the splitting, so the edge has been moved by something else, and no linear coefficient describes it."]}], "notes_on_the_results": {"notes": ["Without the coupling, neither edge is a threefold level that lies clear of the other bands, so no split-off energy is given.", "Spins at the valence edge: the band's two branches lie within 1 meV of each other. Near the zone-boundary point k = (0.5, 0, 0) they have no splitting that is linear in k, or one with a coefficient under 0.05 eV Å.", "Spins at the conduction edge: the band's two branches lie within 1 meV of each other. The edge lies 0.093 Å⁻¹ from the zone-boundary point k = (0.5, 0.5, 0), where time reversal makes them meet, and 17 meV lower than the band there. That is more than the splitting, so the edge has been moved by something else, and no linear coefficient describes it.", "The remaining notes are on the crystal's structure and ground state.", "Its volume ends 5% larger than in the measured structure from which it began, which is beyond the usual error.", "The crystal lies 23 meV per atom above another structure of this formula, one built by analogy with a form of GaPS₄, in space group P2_1/c."]}, "run_times": {"this_property": ["Our DFT code, r²SCAN single point, 2 runs (12 atoms): 9 s (36 k-points) and 13 s (120 k-points) on 4 vCPUs (AMD EPYC).", "Our DFT code, r²SCAN single point with band energies (12 atoms, 36 k-points, bands at 74 k-points): 8 s on 16 vCPUs (AMD EPYC).", "Our DFT code, r²SCAN single point with band energies (12 atoms, 36 k-points, bands at 22 k-points): 13 s on 4 vCPUs (AMD EPYC).", "Our DFT code, r²SCAN+SOC single point with band energies (12 atoms, 36 k-points, with a search for the band edges over many further k-points): 36 s on 16 vCPUs (AMD EPYC).", "Together these used 14 vCPU-minutes."]}}